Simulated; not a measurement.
{"formula": "LaNiP", "space_group": "P6_3/mmc", "property": "optical response and colour of a metal", "method": {"name": "r²SCAN", "program": "dft", "known_error": "In our tests on 21 metals, its reflectance near 633 nm missed the measured one by 4 percentage points in the median, but by 19 to 28 in copper, TiN and AuAl₂, and in an earlier test by 38 in VN."}, "notes": ["The spectrum is that of independent particles, without local fields or spin–orbit coupling. The free electrons' damping isn't calculated, but taken as 0.1 eV. The transitions between bands are smeared by 0.1 eV, and their lifetimes, which would smooth peaks and dips, are left out.", "A reflectance is a flat surface's at normal incidence, and the colour is that of its mirror reflection in daylight. They and ε are means over polarisations. The film is free-standing and has that mean ε, and the sunlight is AM1.5G. The sphere is far smaller than the wavelength, and a value for a range is a mean over photon energy. The dip is the lowest clear local minimum from 390 to 750 nm, and its place is only rough.", "r²SCAN misplaces the f levels of La, so the transitions from or to them are unreliable.", "The lowest plasmon is taken as the first energy at which ε₁ rises through zero with an ε₂ under 2, or under 5 if that zero is sharp. The strongest peak of energy loss can lie far higher. Over 8 eV ε₁ often grazes zero, so the plasmon can be many eV wide, and another zero could have counted. Its energy hasn't been tested against measurement.", "The remaining notes are on the crystal's structure and ground state.", "A crystal with this formula and space group has been made, but this one began from another, predicted structure, and needn't have the same arrangement of atoms."], "structure": {"cell": {"a": 4.008, "c": 8.256}, "sites": [["La", "2a", 0, 0, 0], ["Ni", "2c", "1/3", "2/3", 0.25], ["P", "2d", "1/3", "2/3", 0.75]], "relaxed_in": "r²SCAN", "starting_structure": "a calculated one from the Open Quantum Materials Database"}, "values": {"unscreened_plasma_energy_of_free_electrons_eV": 2.86, "least_unscreened_plasma_energy_over_polarisations_eV": 2.08, "polarisation_of_plasmon_and_onset": "across c", "lowest_plasmon_eV": 14.63, "interband_onset_eV": null, "reflectance_percent": {"450 nm": 41, "550 nm": 42, "633 nm": 41, "650 nm": 39}, "permittivity_at_633_nm": {"ε1": 9.3, "ε2": 14}, "dip_in_reflectance": {"wavelength_nm": 700, "reflectance_percent": 35}, "interband_ε2": {"0.5 eV": 10, "0.75 eV": 8.2, "1 eV": 25, "1.25 eV": 21, "1.5 eV": 15, "2 eV": 15, "3 eV": 9.6, "5 eV": 6.5}, "colour_CIELAB": {"L*": 71, "a*": 0, "b*": 1, "C*": 1}, "sunlight_absorbed_by_an_opaque_piece_percent": 55, "daylight_through_a_10_nm_film_percent": 32, "width_of_hyperbolic_range_eV": 0.14, "absorption_of_a_small_sphere_in_water_um2_per_um3": {"400 to 700 nm": 16, "700 to 1350 nm": 7.1}, "mean_interband_ε2_from_800_to_2500_nm": 16}, "ground_state": {"method": "r²SCAN", "program": "dft", "energy_above_hull_meV_per_atom": 0, "magnetic_order": "none"}, "notes_on_the_results": {"notes": ["The free electrons' plasma energy is 2.86 eV (3.2 across c and 2.1 along c). The plasmon is given for light polarised across c, where the crystal conducts best. That polarisation's ε₁ first rises through zero at 0.70 eV, but with an ε₂ of 11 that is too damped to count as a plasmon. The lowest zero that is sharp, or has little loss, is the plasmon at 14.63 eV.", "Up to 8 eV, the mean ε₂ of the transitions between bands has local peaks of 26 at 1.1 eV, 15 at 2.1 eV, 10 at 5.9 eV and 8.8 at 7.3 eV. For light polarised across c, the ε₂ of the transitions between bands is already over 1 at 0.3 eV, the lowest energy that is looked at, so no onset is given. A clear window, in which it stays under 1 just above the plasmon, is looked for only where the plasmon lies under 5 eV.", "At 633 nm, depending on the polarisation, it reflects 38% across c and 47% along c, a contrast of 9 points.", "Between 0.5 and 5 eV, a small sphere of it in water absorbs with its most prominent peak at 4.64 eV, where its cross-section for each volume is 45 μm² per μm³ and ε is 1.8 + 7.0i. The sphere's plasmon needs ε₁ near −3.5 and a small ε₂.", "From 0.47 eV to 0.61 eV the crystal is hyperbolic: ε₁ is negative for one polarisation and positive for another, and in both larger in size than ε₂. The loss matters least at 0.52 eV, where ε is −28 + 20i across c and 10 + 4.0i along c. Its lower end is set by the positive ε₁, and just beyond it ε is 4.7 + 5.0i along c. Its upper end is set by the negative ε₁, and just beyond it ε is −10 + 12i across c."]}, "run_times": {"this_property": ["r²SCAN single point with independent-particle optics (6 atoms, 726 k-points, 103 bands, k·p interpolation between the k-points): 49 s on 4 vCPUs (AMD EPYC)."]}}